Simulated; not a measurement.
{"formula": "LiAgPdF5", "space_group": "C2/c", "property": "band gap", "method": {"name": "HSE06, without phonons or spin–orbit coupling", "program": "dft", "known_error": "In our one test on a magnet of a 4d or 5d metal HSE06's gap was about 2 eV wider than the measured one, and in 44 magnetic insulators of 3d metals it missed by 0.7 eV on average."}, "notes": ["Excitations within a partly filled d shell can absorb light far below this gap.", "Coordinates of k are in the reciprocal axes of the conventional cell.", "The remaining notes are on the crystal's structure and ground state.", "r²SCAN can choose the wrong magnetic order, or give one to a crystal that really has none."], "structure": {"cell": {"a": 6.941, "b": 8.996, "c": 7.975, "beta": 114.81}, "sites": [["Li", "4e", 0, 0.0573, 0.25], ["Ag", "4e", 0, 0.4175, 0.25], ["Pd", "4c", 0.25, 0.25, 0], ["F", "4e", 0, 0.674, 0.25], ["F", "8f", 0.0386, 0.1959, 0.0922], ["F", "8f", 0.2431, 0.0513, 0.8933]], "relaxed_in": "r²SCAN", "starting_structure": "a calculated one from the Alexandria database"}, "values": {"band_gap_eV": 2.64, "gap_type": "indirect, but nearly direct", "valence_top_at": "zone-boundary point k = (0, 1, 0.5)", "conduction_bottom_at": "zone-boundary point k = (0, 1, 0)", "least_direct_gap_eV": 2.66, "least_direct_gap_at": "zone-boundary point k = (0, 1, 0.5)", "sizes_of_the_largest_moments_within_atomic_spheres_μB": {"Pd": 0.59}}, "ground_state": {"method": "r²SCAN", "program": "dft", "energy_above_hull_meV_per_atom": 28, "band_gap_eV": 0.98, "magnetic_order": "antiferromagnetic"}, "run_times": {"this_property": ["HSE06 single point with band energies (16 atoms, 30 k-points, bands at 4 k-points, spin-polarised): 28 s on 16 vCPUs (AMD EPYC)."]}}